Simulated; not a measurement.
{"formula": "Ba2Pd6CuSi", "space_group": "C2/m", "property": "optical response and colour of a metal", "method": {"name": "r²SCAN", "program": "dft", "known_error": "In our tests on 21 metals, its reflectance near 633 nm missed the measured one by 4 percentage points in the median, but by 19 to 28 in copper, TiN and AuAl₂, and in an earlier test by 38 in VN."}, "notes": ["The spectrum is that of independent particles, without local fields or spin–orbit coupling. The free electrons' damping isn't calculated, but taken as 0.1 eV. The transitions between bands are smeared by 0.1 eV, and their lifetimes, which would smooth peaks and dips, are left out.", "A reflectance is a flat surface's at normal incidence, and the colour is that of its mirror reflection in daylight. They and ε are means over polarisations. The film is free-standing and has that mean ε, and the sunlight is AM1.5G. The sphere is far smaller than the wavelength, and a value for a range is a mean over photon energy.", "The lowest plasmon is taken as the first energy at which ε₁ rises through zero with an ε₂ under 2, or under 5 if that zero is sharp."], "structure": {"cell": {"a": 11.844, "b": 5.663, "c": 8.062, "beta": 129.2}, "sites": [["Ba", "4i", 0.2649, 0, 0.8141], ["Pd", "4i", 0.2515, 0, 0.3777], ["Pd", "8j", 0.0207, 0.2449, 0.2872], ["Cu", "2a", 0, 0, 0], ["Si", "2d", 0, 0.5, 0.5]], "relaxed_in": "r²SCAN", "starting_structure": "a calculated one from the Alexandria database"}, "values": {"unscreened_plasma_energy_of_free_electrons_eV": 3.29, "least_unscreened_plasma_energy_over_polarisations_eV": 2.97, "polarisation_of_plasmon_and_onset": "in the direction in which the crystal conducts best", "lowest_plasmon_eV": null, "interband_onset_eV": null, "reflectance_percent": {"450 nm": 54, "550 nm": 50, "633 nm": 52, "650 nm": 52}, "permittivity_at_633_nm": {"ε1": 1.7, "ε2": 20}, "interband_ε2": {"0.5 eV": 25, "0.75 eV": 18, "1 eV": 17, "1.25 eV": 17, "1.5 eV": 20, "2 eV": 19, "3 eV": 11, "5 eV": 4.7}, "colour_CIELAB": {"L*": 77, "a*": 2, "b*": -2, "C*": 3}, "sunlight_absorbed_by_an_opaque_piece_percent": 49, "daylight_through_a_10_nm_film_percent": 25, "width_of_hyperbolic_range_eV": 0.0, "absorption_of_a_small_sphere_in_water_um2_per_um3": {"400 to 700 nm": 17, "700 to 1350 nm": 5.4}, "mean_interband_ε2_from_800_to_2500_nm": 19}, "ground_state": {"method": "r²SCAN", "program": "dft", "energy_above_hull_meV_per_atom": 55, "magnetic_order": "none"}, "notes_on_the_results": {"notes": ["The free electrons' plasma energy is 3.29 eV (3.5 along c, 3.3 along b and 3.0 perpendicular to the bc plane). The plasmon is given for light polarised in the direction in which the crystal conducts best. That polarisation's ε₁ first rises through zero at 0.87 eV, but with an ε₂ of 19 that is too damped to count as a plasmon. That polarisation has no plasmon up to 24 eV.", "Up to 8 eV, the mean ε₂ of the transitions between bands has a local peak of 23 at 1.7 eV. For light polarised in the direction in which the crystal conducts best, the ε₂ of the transitions between bands is already over 1 at 0.3 eV, the lowest energy that is looked at, so no onset is given.", "At 633 nm, by axis, ε is −0.94 + 22i at 20° from a, 2.5 + 21i at 19° from c and 3.6 + 17i along b. Depending on the polarisation, the reflectance runs from 48 to 56%, a contrast of 8 points.", "The absorption of a small sphere of it in water has no strong, clear peak between 0.5 and 5 eV, but rises to 87 μm² per μm³ by 5 eV. The sphere's plasmon needs ε₁ near −3.5 and a small ε₂.", "From 5.71 eV to 8 eV, the highest that is looked at, ε₁ is negative for one polarisation and positive for another, and that is the widest of several such stretches. But to count as hyperbolic it has to be larger in size than ε₂ in both, and no such range is 0.05 eV wide. Within that stretch it comes nearest at 6.26 eV, where ε is −0.44 + 3.5i at 24° from c and 0.42 + 3.3i at 64° from a."]}, "run_times": {"this_property": ["r²SCAN single point with independent-particle optics (10 atoms, 300 k-points, 177 bands, k·p interpolation between the k-points): 68 s on 16 vCPUs (AMD EPYC)."]}}